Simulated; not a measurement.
{"formula": "MnAlGe", "space_group": "P4/nmm", "property": "surface energy and work function", "of": {"face": "(1 0 0)", "termination": "MnAlGe, with MnAlGe at 1.93 Å beneath it as cut"}, "method": {"name": "r²SCAN on a slab", "program": "dft", "known_error": "In our r²SCAN tests on four faces of Fe and Ni, work functions were 0.25 to 1.0 eV too low, and Fe's mean surface energy matched measurement; other magnets' are untested."}, "notes": ["The slab was started in the crystal's magnetic order, and no other was tried at the face.", "The surface stress is rough: in our test on one face of a metal, it went from 0.8 to 1.9 N/m with the mesh and the thickness.", "The moments are sizes, for each element's outermost atoms, however deep those lie. Each is within a sphere whose radius is about 0.4 of its atom's shortest bond, so a change in that bond at the face changes the value by that alone.", "The cut breaks 17.3 Al–Ge (2.73 Å), 8.7 Mn–Al (2.63 Å), 8.7 Mn–Ge (2.56 Å) and 8.7 Mn–Mn (2.73 Å) bonds per nm², for the two new faces together.", "The slab is bare and stoichiometric. A learned potential (PET-OMat) chose its cut and starting positions, from which r²SCAN relaxed it. A reconstruction may have been missed, and no other thickness was tried.", "The remaining notes are on the crystal's structure and ground state.", "r²SCAN can give a metal moments that are too large, or that the real one lacks, and can choose the wrong order."], "values": {"surface_energy_J_per_m2": 1.3, "work_function_eV": 4.6, "tensile_surface_stress_averaged_over_directions_N_per_m": 0.9, "outer_atoms_move_out_from_slab_middle_A": {"Mn": 0.05, "Al": -0.02, "Ge": 0.18}, "moment_within_spheres_of_topmost_atoms_μB": {"Mn": 3.46}, "their_moment_within_spheres_in_the_crystal_μB": {"Mn": 2.56}}, "structure": {"origin_choice": 2, "cell": {"a": 3.859, "c": 5.981}, "sites": [["Mn", "2a", 0.75, 0.25, 0], ["Al", "2c", 0.25, 0.25, 0.2997], ["Ge", "2c", 0.25, 0.25, 0.7182]], "relaxed_in": "r²SCAN", "starting_structure": "a measured one from the Crystallography Open Database", "slab": {"atoms": 18, "thickness_A": 11.6, "surface_cell": {"a": 3.86, "b": 5.98, "gamma": 90.0}}}, "ground_state": {"method": "r²SCAN", "program": "dft", "energy_above_hull_meV_per_atom": 20, "magnetic_order": "ferromagnetic"}, "run_times": {"this_property": ["The learned potential PET-OMat, first guess at the structure, which DFT may not use (6 atoms): 9 s on 4 vCPUs (Intel Xeon).", "The learned potential PET-OMat, screening and relaxations of candidate slabs, 3 runs (at most 96 atoms): from 30 s (1 face) to 3.8 min (13 faces) on 16 vCPUs (AMD EPYC), summing to 4.9 min.", "r²SCAN relaxation in a fixed cell, 3 runs (spin-polarised, cell with vacuum): from 59 s (12 atoms, 100 k-points, 4 steps) to 3.5 min (24 atoms, 60 k-points, 4 steps) on 16 vCPUs, summing to 6.0 min.", "r²SCAN single point, 6 runs (spin-polarised): from 10 s (6 atoms, 2,156 k-points) to 80 s (24 atoms, 112 k-points, cell with vacuum) on 16 vCPUs, summing to 4.0 min.", "Together these used 4.0 vCPU-hours.", "These runs were for 3 cuts of its faces together."]}}